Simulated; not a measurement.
{"formula": "YbRh2Si2", "space_group": "I4/mmm", "property": "plasma frequency and Fermi velocity", "method": {"name": "r²SCAN", "program": "The DFT code and BoltzTraP2 26.3.1", "known_error": "In our tests on 28 metals, its plasma frequencies missed the measured ones by 13% in the median and were mostly too high, most of all in the magnets Fe and FeSn, at 1.7 and 2.6 times the measured."}, "notes": ["BoltzTraP2 interpolated the bands from 264 irreducible k-points. The sums over the Fermi surface are at 300 K, without spin–orbit coupling. The plasma frequency is Drude's, unscreened. All electrons are taken to have one mean free path λ, which isn't calculated. Correlations that make electrons heavier are left out.", "These are the figures of the magnetic order that is given, and can change much with that order.", "The remaining notes are on the crystal's structure and ground state.", "r²SCAN binds trivalent Yb too weakly, by about 0.6 eV for each Yb atom beyond its usual error, and divalent YbCl₂ by 0.4, in our tests against measurement. It also puts Yb's filled 4f levels too high, which narrows the gap of a compound of divalent Yb or closes it."], "caution": "The crystal's structure or ground state is in some doubt; see the notes after the results.", "values": {"plasma_frequency_eV": 3.99, "rms_fermi_velocity_1e5_m_per_s": 3.72, "resistivity_times_mean_free_path_1e-16_ohm_m2": 14.8, "lowest_plasma_frequency_eV": 3.53, "highest_plasma_frequency_eV": 4.78, "resistivity_times_mean_free_path_along_best_axis_1e-16_ohm_m2": 10.9, "resistivity_times_mean_free_path_along_worst_axis_1e-16_ohm_m2": 18.1, "spin_polarisation_of_current_percent": 38}, "structure": {"cell": {"a": 4.042, "c": 9.938}, "sites": [["Yb", "2a", 0, 0, 0], ["Rh", "4d", 0, 0.5, 0.25], ["Si", "4e", 0, 0, 0.376]], "relaxed_in": "r²SCAN", "starting_structure": "a calculated one from the Materials Project"}, "ground_state": {"method": "r²SCAN", "program": "dft", "energy_above_hull_meV_per_atom": 0, "magnetic_order": "ferromagnetic", "kind_of_order_is_decided_in_this_method": false}, "notes_on_the_results": {"notes": ["The plasma frequency is 3.53 eV in the ab plane and 4.78 along c, with a root mean square of 3.99.", "The resistivity times λ is 18.1 × 10⁻¹⁶ Ω m² in the ab plane and 10.9 along c, with a harmonic mean of 14.8.", "The mean plasma frequency is 3.32 eV for the majority spin and 2.22 eV for the minority spin, which add in squares. In these sums the two spins have 0.17 and 0.55 states per eV and atom, with root-mean-square velocities of 6.39 and 2.37 × 10⁵ m/s. With one relaxation time, the current's spin polarisation is 38%, in favour of the majority spin.", "The remaining notes are on the crystal's structure and ground state.", "The magnetic order is undecided, since the lowest states are too close to rank with confidence. DFT often gives a metal weak moments that the real one lacks, so this one's may not be real.", "Spin–orbit coupling takes the ground state's density of states at the Fermi level from 0.69 to 1.10 per eV per atom. So large a change may come from a sharp peak, and is then unreliable.", "Spin–orbit coupling takes the ground state's largest spin moment from 0.27 to 0.13 μB."]}, "run_times": {"this_property": ["r²SCAN single point with band energies (5 atoms, 1,152 k-points, bands at 89 k-points, spin-polarised): 65 s on 4 vCPUs (AMD EPYC).", "r²SCAN single point with band energies, 2 runs (5 atoms, 1,152 k-points, spin-polarised): 31 s (bands at 264 k-points) and 33 s (bands at 320 k-points) on 16 vCPUs.", "BoltzTraP2, band interpolation and Boltzmann transport, 2 runs (5 atoms, 14 bands): 13 s (89 irreducible k-points) and 16 s (264 irreducible k-points) on 4 vCPUs (AMD EPYC).", "Together these used 23 vCPU-minutes."]}}